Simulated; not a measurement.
{"formula": "Pb3MgCl8", "space_group": "R-3m", "property": "Bader charges", "method": {"name": "r²SCAN+rVV10, with Bader's analysis of the density", "program": "our DFT code", "known_error": "In our tests on over 100 crystals, our DFT code's and VASP's mean charges of an element differed by 0.01 e in the median, and by about 0.3 e at most, in perchlorates, where our DFT code's match a calculation with all the electrons."}, "notes": ["Sites are numbered by element in the order of the structure's list, and are given only where an element's atoms differ by 0.05 e or more.", "A Bader charge is not an oxidation state: in a salt it's usually smaller, and in an alloy it also counts how the atoms share the space.", "Our own script averages the atoms' charges, and gives any maximum of the density on a bond between two like atoms of a non-metal or metalloid to those atoms.", "The values leave out spin–orbit coupling.", "The remaining notes are on the crystal's structure and ground state.", "Without spin–orbit coupling, the gap in r²SCAN+rVV10 of a halide of Tl or Pb is typically about 10% too narrow.", "With spin–orbit coupling a gap in r²SCAN+rVV10 is usually too narrow, so it needn't be nearer the real one than the gap without."], "structure": {"cell": {"a": 8.358, "c": 17.096}, "sites": [["Pb", "9d", 0.5, 0, 0.5], ["Mg", "3b", 0, 0, 0.5], ["Cl", "6c", 0, 0, 0.2553], ["Cl", "18h", 0.1477, 0.8523, 0.5821]], "relaxed_in": "r²SCAN+rVV10", "starting_structure": "a calculated one from the Alexandria database"}, "values": {"mean_charges_e": {"Pb": 1.33, "Mg": 1.75, "Cl": -0.72}, "charges_of_unlike_sites_e": {"Cl1": -0.64, "Cl2": -0.74}, "mean_basin_volumes_Å3": {"Pb": 24.5, "Mg": 5.8, "Cl": 32.2}}, "ground_state": {"method": "r²SCAN+rVV10", "program": "our DFT code", "energy_above_hull_meV_per_atom": 92, "magnetic_order": "none"}, "notes_on_the_results": {"notes": ["The basins leave out 2% of the cell, where the density is under 0.001 electrons per bohr³."]}, "run_times": {"this_property": ["Our DFT code, r²SCAN+rVV10 single point with Bader charges (12 atoms, 5×5×5 k-mesh): 29 s on 4 vCPUs (Intel Xeon)."]}}